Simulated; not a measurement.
{"formula": "NiMn15O32", "space_group": "R-3m", "property": "magnetic ground state among collinear orders", "method": {"name": "r²SCAN+U (U = 2.4 eV on Ni and 1.7 eV on Mn)", "program": "dft", "known_error": "On oxides and halides with a U in our tests, it told rightly whether a magnet has a net moment or is an antiferromagnet in 158 of 184, missed measured ordered moments by 0.3 μB on average, and gave an order to 10 of 11 that really have none. Its competing phases and elements may have used any of our builds. Put on one zero, their energies agreed within 0.13 meV per atom in nine of ten, but about one magnetic run in fifty ended in another state."}, "notes": ["The moments are spins alone, and a site's is that within a sphere whose radius is about 0.4 of its atom's shortest bond.", "A label such as Mn1 counts that element's sites, in the structure's order.", "In our tests on oxides, the gap in r²SCAN with a U missed measured ones by 0.5 eV on average, and was about as often too wide as too narrow."], "caution": "Some of these results are doubtful; see the notes after them.", "values": {"magnetic_order": "ferromagnetic", "kind_of_order_is_decided_in_this_method": true, "net_moment_μB_per_formula_unit": 45.0, "magnetisation_T": 1.0, "site_moments_μB": {"Ni": 0.19, "Mn1": 2.7, "Mn2": 2.7, "Mn3": 2.7, "O1": -0.04, "O2": -0.06, "O3": -0.04, "O4": -0.04, "O5": -0.04}, "list_of_orders": [{"order": "parallel spins", "energy_meV_per_magnetic_atom": 0}, {"order": "spins opposed in half of the Mn1–Mn2 pairs at 2.84 Å and none of the Mn3–Mn3 pairs at 2.85 Å", "energy_meV_per_magnetic_atom": 4.5}, {"order": "spins opposed in 1/6 of the Mn1–Mn2 pairs at 2.84 Å and 1/3 of the Mn3–Mn3 pairs at 2.85 Å", "energy_meV_per_magnetic_atom": 4.6}, {"order": "spins opposed in all of the Mn1–Mn2 pairs at 2.84 Å and none of the Mn3–Mn3 pairs at 2.85 Å", "energy_meV_per_magnetic_atom": 11.6}]}, "structure": {"cell": {"a": 11.412, "c": 13.901}, "sites": [["Ni", "3a", 0, 0, 0], ["Mn", "9e", 0.5, 0, 0], ["Mn", "18g", 0.2499, 0, 0.5], ["Mn", "18h", 0.0833, 0.9167, 0.1651], ["O", "6c", 0, 0, 0.2345], ["O", "18h", 0.0732, 0.9268, 0.9142], ["O", "18h", 0.0928, 0.9072, 0.4213], ["O", "18h", 0.167, 0.833, 0.0968], ["O", "36i", 0.0191, 0.2592, 0.2447]], "relaxed_in": "r²SCAN+U (U = 2.4 eV on Ni and 1.7 eV on Mn)", "starting_structure": "a calculated one from the Materials Project"}, "ground_state": {"method": "r²SCAN+U", "program": "dft", "energy_above_hull_meV_per_atom": 81}, "notes_on_the_results": {"notes": ["By their coarse meshes of k-points, the list's energies can be several meV off.", "This is the lowest state found from 15 collinear starts. The list's distances and energies, per Mn, are from rougher runs with fewer k-points, on the structure relaxed from parallel spins. With the two compared states relaxed and with the full k-points, the best other state (spins opposed in 1/6 of the Mn1–Mn2 pairs at 2.84 Å and 1/3 of Mn3–Mn3 at 2.85 Å) lies 4.2 meV per Mn higher. The list leaves out further states, from +5.5 up."]}}